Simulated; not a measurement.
{"material": "Ni₃Sn₄ on AlN(10-10)", "family": "contacts to nitride semiconductors", "design": {"semiconductor": "AlN", "face": "(10-10)", "contact": "Ni3Sn4"}, "name": "Ni₃Sn₄ on AlN(10-10)", "semiconductor": "AlN", "semiconductor_face": "(10-10)", "contact": "Ni3Sn4", "contact_structure": "relaxed from COD 2106093", "contact_space_group": "C2/m", "spin": "none, so any magnetic order is left out", "terminating_element": null, "segregated_element": null, "method": "Periodic cells of alternating semiconductor and contact, each with two interfaces and its own orientation of the contact, which takes the strain. The learned potential PET-MAD chose each cell's endings and arrangement. Our DFT code then relaxed all but the semiconductor's middle in r²SCAN (PAW, 480 eV). A barrier joins r²SCAN's Fermi level to the bulk's HSE06 band edges through the electrostatic potential in that middle, with spin–orbit coupling in the valence edge. It and the interface energy are means of the cell's two interfaces. The interface energy is against the bulk semiconductor and the strained contact, whose strain energy is the learned potential's, at the chemical potentials given, which are in the middle of any range that is left free, and against the pure element for any added atoms. That with no reservoir has each cell at the potentials that favour it least, of those that the two crystals allow. A relaxation has settled once its forces are under 0.12 eV/Å and the next step promises under 0.03 eV, or once they are under 0.35 eV/Å and two steps have gained under 0.03 eV.", "check_against_measurements": {"summary": "This method failed its comparison with measurements on such contacts. Against published electron barriers of 13 contacts on GaN and AlN, it was 1.16 eV off (root mean square), though studies of n-type and p-type layers differ by more than that among themselves. Within one study, the difference between two contacts was 1.00 eV off, which is worse than the 0.42 eV of predicting none. AlGaN₂, BN, most compounds and interface energies are unchecked. That comparison came before the search was made to favour stoichiometric faces, and a rerun of most of its cases was still worse than predicting none. The calculated gaps of GaN and AlN are 3.15 and 5.61 eV, against a measured 3.43 (Liu et al., MRS Proceedings) and 6.02 (Physical Review B 82, 075208, 2010). So these values are this method's, and aren't known to be a real contact's.", "properties": {}}, "notes": ["every interface is clean and at 0 K; the search lets the outer 3 to 4 Å of each crystal mix, which for a reactive metal can take up most or all of the contact, as that may be only 11 Å thick", "the search is short and can miss the lowest arrangement, and the barriers have no image lowering or band bending", "the k-mesh is shifted to leave out the zone's centre, so states at a band's very edge aren't sampled; a negative barrier means that the Fermi level lies in the band, and its size is rough", "VASP supplied the band edges' small steps from the k-mesh to the true extrema, and the spin–orbit shift", "in choosing the cells, any more or less N than a stoichiometric face has was priced at whichever end of the semiconductor's range of chemical potentials favours it least"], "electron_barrier_eV": 2.77, "hole_barrier_eV": 2.84, "hse06_band_gap_eV": 5.61, "interface_energy_J_per_m2": 2.24, "interface_energy_with_no_reservoir_J_per_m2": 2.29, "values_are": "means over the cells", "cells_without_a_result": 0, "barrier_standard_error_eV": 0.19, "barrier_standard_error_is": "from the 0.27 eV by which such a contact's cells usually scatter", "chemical_potentials_against_the_elements_eV": {"Al": -1.63, "N": -1.63, "Ni": -0.29, "Sn": -0.21}, "cells": [{"contact_face": "(100)", "contact_strains_percent": [2.1, -4.5], "area_angstrom2": 61.8, "formula": "Al72N72Ni26Sn33", "electron_barrier_eV": 2.86, "hole_barrier_eV": 2.75, "interface_energy_J_per_m2": 2.13, "rough_electron_barriers_at_the_semiconductors_upper_and_lower_faces_from_the_field_in_its_middle_eV": [3.05, 2.68], "k_mesh": [6, 2, 1], "largest_force_eV_per_angstrom": 0.008, "relaxation_settled": true, "thickest_mixed_layer_angstrom": 0.0, "contact_atoms": 59, "contact_atoms_over_3.6_angstrom_from_the_semiconductors": 44, "structure_from_the_learned_potential": {"lattice_angstrom": [[0.0, 4.974, 0.0], [-12.424, 0.0, 0.0], [-1.543, 2.029, 41.38]], "species": ["Sn", "Sn", "Sn", "Ni", "Ni", "Ni", "Ni", "Ni", "Ni", "Sn", "Sn", "Sn", "Sn", "Sn", "Sn", "Ni", "Al", "N", "N", "N", "Al", "Al", "Al", "N", "N", "N", "Al", "Al", "N", "N", "Al", "Al", "N", "N", "Al", "Al", "Al", "Al", "N", "N", "N", "N", "N", "N", "Al", "Al", "Al", "Al", "Al", "N", "Al", "N", "Al", "N", "Al", "N", "Al", "N", "Al", "N", "Al", "N", "Al", "N", "Al", "N", "Al", "N", "Al", "N", "Al", "N", "Al", "N", "Al", "N", "Al", "N", "Al", "N", "Al", "N", "Al", "N", "Al", "N", "Al", "N", "Al", "N", "Al", "N", "Al", "N", "Al", "N", "Al", "N", "Al", "N", "Al", "N", "Al", "N", "Al", "N", "Al", "N", "Al", "N", "Al", "N", "Al", "N", "Al", "N", "Al", "N", "Al", "N", "Al", "N", "Al", "N", "Al", "N", "Al", "N", "Al", "Al", "Al", "N", "Al", "N", "N", "N", "N", "N", "Al", "Al", "N", "N", "Al", "Al", "Al", "Al", "N", "N", "Al", "Al", "N", "N", "N", "N", "N", "N", "Al", "Al", "Al", "Al", "Ni", "Sn", "Sn", "Sn", "Ni", "Ni", "Ni", "Ni", "Ni", "Ni", "Sn", "Sn", "Sn", "Sn", "Sn", "Sn", "Ni", "Ni", "Ni", "Sn", "Sn", "Sn", "Sn", "Sn", "Sn", "Ni", "Ni", "Ni", "Ni", "Ni", "Ni", "Sn", "Sn", "Sn", "Sn", "Sn", "Sn", "Ni", "Ni", "Ni", "Sn", "Sn", "Sn"], "cartesian_positions_angstrom": [[-9.319, 1.286, -16.267], [-5.183, 1.261, -16.237], [-1.029, 1.261, -16.238], [-5.206, 3.777, -15.565], [-9.319, 3.804, -15.538], [-1.008, 3.776, -15.568], [-3.105, 2.37, -15.138], [-11.333, 2.375, -14.974], [-7.305, 2.374, -14.975], [-3.106, 4.838, -14.235], [-11.4, 4.878, -14.128], [-7.246, 4.88, -14.13], [-9.319, 2.255, -13.276], [-5.506, 2.399, -13.222], [-0.707, 2.39, -13.22], [-3.108, 1.953, -12.723], [-9.32, 5.003, -11.228], [-9.319, 3.148, -11.239], [-6.178, 3.089, -11.189], [-0.037, 3.089, -11.191], [-12.416, 4.94, -11.162], [-6.223, 4.94, -11.161], [-3.108, 4.954, -11.157], [-3.107, 3.082, -11.122], [-10.866, 0.624, -10.354], [-7.774, 0.624, -10.354], [-7.759, 2.516, -10.352], [-10.879, 2.516, -10.352], [-1.534, 0.582, -10.306], [-4.682, 0.582, -10.307], [-4.646, 2.48, -10.269], [-1.568, 2.48, -10.27], [-7.767, 3.093, -8.56], [-10.87, 3.093, -8.56], [-7.77, 4.988, -8.514], [-10.867, 4.988, -8.515], [-1.547, 4.965, -8.482], [-4.667, 4.965, -8.483], [-4.665, 3.075, -8.495], [-1.549, 3.075, -8.495], [-9.319, 0.608, -7.642], [-6.225, 0.599, -7.629], [-12.413, 0.599, -7.629], [-3.107, 0.592, -7.624], [-9.319, 2.508, -7.636], [-12.413, 2.498, -7.616], [-6.224, 2.497, -7.616], [-3.107, 2.49, -7.599], [-6.214, 0.012, -5.819], [-6.216, 3.088, -5.835], [-3.106, 0.01, -5.814], [-3.106, 3.087, -5.825], [0.003, 0.012, -5.819], [0.004, 3.088, -5.835], [-9.318, 0.016, -5.826], [-9.318, 3.089, -5.848], [-7.765, 2.501, -4.931], [-7.765, 0.602, -4.931], [-4.659, 2.501, -4.931], [-4.659, 0.602, -4.931], [-1.553, 2.501, -4.931], [-1.553, 0.602, -4.931], [-10.871, 2.501, -4.931], [-10.871, 0.602, -4.931], [-4.659, 0.014, -3.138], [-4.659, 3.089, -3.138], [-1.553, 0.014, -3.138], [-1.553, 3.089, -3.138], [-10.871, 0.014, -3.138], [-10.871, 3.089, -3.138], [-7.765, 0.014, -3.138], [-7.765, 3.089, -3.138], [-6.212, 2.501, -2.242], [-6.212, 0.602, -2.242], [-3.106, 2.501, -2.242], [-3.106, 0.602, -2.242], [0.0, 2.501, -2.242], [0.0, 0.602, -2.242], [-9.318, 2.501, -2.242], [-9.318, 0.602, -2.242], [-3.106, 0.014, -0.448], [-3.106, 3.089, -0.448], [0.0, 0.014, -0.448], [0.0, 3.089, -0.448], [-9.318, 0.014, -0.448], [-9.318, 3.089, -0.448], [-6.212, 0.014, -0.448], [-6.212, 3.089, -0.448], [-4.659, 2.501, 0.448], [-4.659, 0.602, 0.448], [-1.553, 2.501, 0.448], [-1.553, 0.602, 0.448], [-10.871, 2.501, 0.448], [-10.871, 0.602, 0.448], [-7.765, 2.501, 0.448], [-7.765, 0.602, 0.448], [-1.553, 0.014, 2.242], [-1.553, 3.089, 2.242], [-10.871, 0.014, 2.242], [-10.871, 3.089, 2.242], [-7.765, 0.014, 2.242], [-7.765, 3.089, 2.242], [-4.659, 0.014, 2.242], [-4.659, 3.089, 2.242], [-3.106, 2.501, 3.138], [-3.106, 0.602, 3.138], [0.0, 2.501, 3.138], [0.0, 0.602, 3.138], [-9.318, 2.501, 3.138], [-9.318, 0.602, 3.138], [-6.212, 2.501, 3.138], [-6.212, 0.602, 3.138], [0.0, 0.014, 4.931], [0.0, 3.089, 4.931], [-9.318, 0.014, 4.931], [-9.318, 3.089, 4.931], [-6.212, 0.014, 4.931], [-6.212, 3.089, 4.931], [-3.106, 0.014, 4.931], [-3.106, 3.089, 4.931], [-1.549, 2.501, 5.826], [-1.549, 0.602, 5.831], [-10.87, 2.506, 5.843], [-10.871, 0.602, 5.85], [-7.769, 2.501, 5.826], [-7.769, 0.602, 5.831], [-4.658, 2.496, 5.806], [-4.659, 0.604, 5.809], [-4.658, 4.978, 7.578], [-7.774, 4.986, 7.614], [-1.542, 4.987, 7.614], [-4.657, 3.085, 7.598], [-10.87, 4.996, 7.644], [-7.778, 3.087, 7.636], [-1.537, 3.087, 7.636], [-10.87, 3.091, 7.67], [-6.204, 0.597, 8.469], [-3.112, 0.597, 8.471], [-6.204, 2.486, 8.477], [-3.111, 2.487, 8.478], [-0.003, 0.603, 8.554], [-9.313, 0.603, 8.553], [-9.313, 2.503, 8.556], [-0.002, 2.503, 8.556], [-6.175, 4.972, 10.236], [-3.139, 4.973, 10.239], [-6.187, 3.086, 10.275], [-3.127, 3.087, 10.278], [-9.296, 5.0, 10.346], [-0.018, 5.001, 10.346], [-0.017, 3.109, 10.419], [-9.297, 3.108, 10.419], [-7.71, 0.635, 11.122], [-1.605, 0.637, 11.123], [-4.658, 0.592, 11.147], [-10.869, 0.645, 11.174], [-7.69, 2.508, 11.206], [-1.624, 2.51, 11.21], [-4.659, 2.472, 11.235], [-10.869, 2.534, 11.312], [-4.655, 4.439, 12.776], [-7.002, 0.364, 13.16], [-2.302, 0.361, 13.163], [-10.865, 0.311, 13.307], [-6.696, 2.839, 13.738], [-2.6, 2.838, 13.742], [-10.862, 2.79, 13.922], [-4.647, 1.454, 14.489], [-0.496, 1.354, 14.69], [-8.806, 1.356, 14.69], [-8.785, 3.82, 15.066], [-0.518, 3.819, 15.068], [-4.65, 3.877, 15.174], [-6.695, 1.653, 16.255], [-2.605, 1.652, 16.258], [-10.862, 1.642, 16.362], [-8.774, 0.318, 17.162], [-0.524, 0.318, 17.163], [-4.65, 0.345, 17.172], [-6.722, 3.996, 18.058], [-10.861, 3.996, 18.076], [-2.577, 3.995, 18.058], [-8.788, 1.794, 19.197], [-0.512, 1.794, 19.197], [-4.651, 1.805, 19.2], [-8.794, 4.286, 19.746], [-0.504, 4.286, 19.747], [-4.649, 4.293, 19.738], [-6.718, 2.88, 20.527], [-10.86, 2.876, 20.545], [-2.58, 2.879, 20.528], [-6.723, 0.396, 21.084], [-10.864, 0.397, 21.092], [-2.581, 0.396, 21.084], [-8.793, 3.186, 22.225], [-0.506, 3.186, 22.225], [-4.65, 3.186, 22.216], [-10.86, 1.856, 23.126], [-2.565, 1.868, 23.104], [-6.731, 1.868, 23.104], [-8.788, 0.582, 24.042], [-0.508, 0.582, 24.043], [-4.648, 0.589, 23.986]]}, "structure_relaxed_in_r2scan": {"lattice_angstrom": [[0.0, 4.974, 0.0], [-12.424, 0.0, 0.0], [-1.547, 2.045, 41.373]], "species": ["Sn", "Sn", "Sn", "Ni", "Ni", "Ni", "Ni", "Ni", "Ni", "Sn", "Sn", "Sn", "Sn", "Sn", "Sn", "Ni", "Al", "N", "N", "N", "Al", "Al", "Al", "N", "N", "N", "Al", "Al", "N", "N", "Al", "Al", "N", "N", "Al", "Al", "Al", "Al", "N", "N", "N", "N", "N", "N", "Al", "Al", "Al", "Al", "Al", "N", "Al", "N", "Al", "N", "Al", "N", "Al", "N", "Al", "N", "Al", "N", "Al", "N", "Al", "N", "Al", "N", "Al", "N", "Al", "N", "Al", "N", "Al", "N", "Al", "N", "Al", "N", "Al", "N", "Al", "N", "Al", "N", "Al", "N", "Al", "N", "Al", "N", "Al", "N", "Al", "N", "Al", "N", "Al", "N", "Al", "N", "Al", "N", "Al", "N", "Al", "N", "Al", "N", "Al", "N", "Al", "N", "Al", "N", "Al", "N", "Al", "N", "Al", "N", "Al", "N", "Al", "N", "Al", "N", "Al", "Al", "Al", "N", "Al", "N", "N", "N", "N", "N", "Al", "Al", "N", "N", "Al", "Al", "Al", "Al", "N", "N", "Al", "Al", "N", "N", "N", "N", "N", "N", "Al", "Al", "Al", "Al", "Ni", "Sn", "Sn", "Sn", "Ni", "Ni", "Ni", "Ni", "Ni", "Ni", "Sn", "Sn", "Sn", "Sn", "Sn", "Sn", "Ni", "Ni", "Ni", "Sn", "Sn", "Sn", "Sn", "Sn", "Sn", "Ni", "Ni", "Ni", "Ni", "Ni", "Ni", "Sn", "Sn", "Sn", "Sn", "Sn", "Sn", "Ni", "Ni", "Ni", "Sn", "Sn", "Sn"], "cartesian_positions_angstrom": [[-9.318, 1.314, -16.27], [-5.206, 1.293, -16.229], [-1.007, 1.293, -16.229], [-5.201, 3.819, -15.598], [-9.318, 3.846, -15.602], [-1.012, 3.819, -15.598], [-3.106, 2.398, -15.147], [-11.311, 2.408, -14.966], [-7.326, 2.408, -14.966], [-3.106, 4.867, -14.227], [-11.401, 4.904, -14.091], [-7.235, 4.904, -14.091], [-9.318, 2.234, -13.262], [-5.511, 2.391, -13.225], [-0.701, 2.391, -13.224], [-3.106, 1.997, -12.726], [-9.318, 5.026, -11.26], [-9.318, 3.165, -11.23], [-6.176, 3.107, -11.18], [-0.036, 3.106, -11.18], [-12.409, 4.962, -11.199], [-6.227, 4.962, -11.199], [-3.106, 4.974, -11.189], [-3.106, 3.104, -11.085], [-10.863, 0.635, -10.343], [-7.772, 0.635, -10.343], [-7.757, 2.529, -10.36], [-10.879, 2.529, -10.36], [-1.529, 0.59, -10.3], [-4.683, 0.59, -10.3], [-4.646, 2.491, -10.274], [-1.566, 2.491, -10.274], [-7.766, 3.098, -8.548], [-10.87, 3.098, -8.548], [-7.769, 4.997, -8.533], [-10.867, 4.996, -8.533], [-1.546, 4.971, -8.502], [-4.666, 4.971, -8.502], [-4.665, 3.08, -8.482], [-1.546, 3.08, -8.482], [-9.318, 0.61, -7.636], [-6.224, 0.602, -7.623], [-12.411, 0.602, -7.624], [-3.106, 0.594, -7.622], [-9.318, 2.511, -7.642], [-12.411, 2.501, -7.62], [-6.224, 2.501, -7.62], [-3.106, 2.494, -7.606], [-6.215, 0.014, -5.827], [-6.216, 3.089, -5.828], [-3.106, 0.011, -5.824], [-3.106, 3.088, -5.819], [0.003, 0.014, -5.827], [0.005, 3.089, -5.828], [-9.318, 0.018, -5.834], [-9.318, 3.09, -5.842], [-7.765, 2.501, -4.931], [-7.765, 0.602, -4.931], [-4.659, 2.501, -4.931], [-4.659, 0.602, -4.931], [-1.553, 2.501, -4.931], [-1.553, 0.602, -4.931], [-10.871, 2.501, -4.931], [-10.871, 0.602, -4.931], [-4.659, 0.014, -3.138], [-4.659, 3.089, -3.138], [-1.553, 0.014, -3.138], [-1.553, 3.089, -3.138], [-10.871, 0.014, -3.138], [-10.871, 3.089, -3.138], [-7.765, 0.014, -3.138], [-7.765, 3.089, -3.138], [-6.212, 2.501, -2.242], [-6.212, 0.602, -2.242], [-3.106, 2.501, -2.242], [-3.106, 0.602, -2.242], [0.0, 2.501, -2.242], [0.0, 0.602, -2.242], [-9.318, 2.501, -2.242], [-9.318, 0.602, -2.242], [-3.106, 0.014, -0.448], [-3.106, 3.089, -0.448], [0.0, 0.014, -0.448], [0.0, 3.089, -0.448], [-9.318, 0.014, -0.448], [-9.318, 3.089, -0.448], [-6.212, 0.014, -0.448], [-6.212, 3.089, -0.448], [-4.659, 2.501, 0.448], [-4.659, 0.602, 0.448], [-1.553, 2.501, 0.448], [-1.553, 0.602, 0.448], [-10.871, 2.501, 0.448], [-10.871, 0.602, 0.448], [-7.765, 2.501, 0.448], [-7.765, 0.602, 0.448], [-1.553, 0.014, 2.242], [-1.553, 3.089, 2.242], [-10.871, 0.014, 2.242], [-10.871, 3.089, 2.242], [-7.765, 0.014, 2.242], [-7.765, 3.089, 2.242], [-4.659, 0.014, 2.242], [-4.659, 3.089, 2.242], [-3.106, 2.501, 3.138], [-3.106, 0.602, 3.138], [0.0, 2.501, 3.138], [0.0, 0.602, 3.138], [-9.318, 2.501, 3.138], [-9.318, 0.602, 3.138], [-6.212, 2.501, 3.138], [-6.212, 0.602, 3.138], [0.0, 0.014, 4.931], [0.0, 3.089, 4.931], [-9.318, 0.014, 4.931], [-9.318, 3.089, 4.931], [-6.212, 0.014, 4.931], [-6.212, 3.089, 4.931], [-3.106, 0.014, 4.931], [-3.106, 3.089, 4.931], [-1.548, 2.501, 5.833], [-1.548, 0.602, 5.823], [-10.871, 2.506, 5.855], [-10.871, 0.6, 5.847], [-7.77, 2.501, 5.833], [-7.77, 0.602, 5.823], [-4.659, 2.496, 5.811], [-4.659, 0.604, 5.8], [-4.658, 4.98, 7.58], [-7.776, 4.988, 7.616], [-1.541, 4.988, 7.617], [-4.658, 3.087, 7.591], [-10.87, 4.996, 7.654], [-7.783, 3.089, 7.631], [-1.534, 3.089, 7.631], [-10.87, 3.091, 7.675], [-6.207, 0.6, 8.453], [-3.11, 0.6, 8.454], [-6.207, 2.489, 8.483], [-3.11, 2.49, 8.484], [-0.004, 0.606, 8.549], [-9.313, 0.606, 8.549], [-9.312, 2.505, 8.578], [-0.005, 2.506, 8.579], [-6.176, 4.98, 10.234], [-3.141, 4.98, 10.234], [-6.191, 3.094, 10.257], [-3.126, 3.094, 10.257], [-9.291, 5.003, 10.354], [-0.025, 5.003, 10.355], [-0.022, 3.112, 10.423], [-9.294, 3.112, 10.423], [-7.706, 0.644, 11.115], [-1.611, 0.644, 11.114], [-4.658, 0.609, 11.109], [-10.87, 0.65, 11.159], [-7.677, 2.519, 11.235], [-1.64, 2.519, 11.235], [-4.659, 2.489, 11.232], [-10.87, 2.536, 11.323], [-4.657, 4.435, 12.763], [-6.99, 0.368, 13.154], [-2.323, 0.368, 13.154], [-10.868, 0.288, 13.289], [-6.674, 2.833, 13.701], [-2.637, 2.833, 13.702], [-10.867, 2.768, 13.881], [-4.655, 1.388, 14.595], [-0.485, 1.343, 14.679], [-8.826, 1.343, 14.679], [-8.769, 3.814, 15.018], [-0.541, 3.814, 15.018], [-4.655, 3.831, 15.162], [-6.719, 1.667, 16.244], [-2.591, 1.667, 16.245], [-10.867, 1.649, 16.337], [-8.78, 0.322, 17.141], [-0.529, 0.322, 17.141], [-4.655, 0.347, 17.159], [-6.726, 3.984, 18.044], [-10.866, 3.99, 18.043], [-2.582, 3.984, 18.044], [-8.786, 1.813, 19.183], [-0.522, 1.813, 19.183], [-4.654, 1.815, 19.194], [-8.802, 4.307, 19.705], [-0.506, 4.307, 19.705], [-4.654, 4.303, 19.713], [-6.722, 2.902, 20.55], [-10.866, 2.906, 20.543], [-2.585, 2.902, 20.55], [-6.731, 0.417, 21.071], [-10.866, 0.426, 21.063], [-2.576, 0.417, 21.071], [-8.793, 3.256, 22.214], [-0.514, 3.256, 22.214], [-4.654, 3.247, 22.217], [-10.865, 1.907, 23.083], [-2.569, 1.913, 23.079], [-6.738, 1.913, 23.079], [-8.79, 0.626, 24.041], [-0.517, 0.626, 24.041], [-4.654, 0.634, 23.977]]}}, {"contact_face": "(110)", "contact_strains_percent": [0.9, -5.5], "area_angstrom2": 61.8, "formula": "Al72N72Ni20Sn28", "electron_barrier_eV": 2.67, "hole_barrier_eV": 2.94, "interface_energy_J_per_m2": 2.36, "k_mesh": [4, 4, 1], "largest_force_eV_per_angstrom": 0.107, "relaxation_settled": true, "thickest_mixed_layer_angstrom": 0.0, "contact_atoms": 48, "contact_atoms_over_3.6_angstrom_from_the_semiconductors": 34, "structure_from_the_learned_potential": {"lattice_angstrom": [[-6.212, 0.0, 0.0], [-3.106, -9.947, 0.0], [-1.578, 1.367, 38.78]], "species": ["Ni", "Ni", "Sn", "Sn", "Ni", "Ni", "Ni", "Ni", "Sn", "Sn", "Sn", "Sn", "Al", "Al", "Al", "N", "N", "N", "N", "Al", "N", "N", "Al", "N", "Al", "N", "Al", "Al", "Al", "Al", "N", "N", "Al", "N", "Al", "N", "N", "N", "N", "N", "Al", "Al", "Al", "Al", "Al", "N", "Al", "N", "Al", "N", "Al", "N", "Al", "N", "Al", "N", "Al", "N", "Al", "N", "Al", "N", "Al", "N", "Al", "N", "Al", "N", "Al", "N", "Al", "N", "Al", "N", "Al", "N", "Al", "N", "Al", "N", "Al", "N", "Al", "N", "Al", "N", "Al", "N", "Al", "N", "Al", "N", "Al", "N", "Al", "N", "Al", "N", "Al", "N", "Al", "N", "Al", "N", "Al", "N", "Al", "N", "Al", "N", "Al", "N", "Al", "N", "Al", "N", "Al", "N", "Al", "N", "Al", "N", "Al", "N", "Al", "Al", "Al", "Al", "N", "N", "N", "N", "N", "Al", "Al", "N", "N", "Al", "N", "Al", "Al", "N", "N", "Al", "Al", "N", "Al", "N", "Al", "N", "N", "N", "Al", "Al", "N", "Al", "Sn", "Sn", "Ni", "Ni", "Sn", "Sn", "Sn", "Sn", "Ni", "Ni", "Sn", "Sn", "Ni", "Ni", "Sn", "Sn", "Ni", "Ni", "Sn", "Sn", "Sn", "Sn", "Ni", "Ni", "Sn", "Sn", "Ni", "Ni", "Sn", "Sn", "Ni", "Ni", "Sn", "Sn", "Sn", "Sn"], "cartesian_positions_angstrom": [[-6.2, -7.795, -15.628], [-4.578, -2.727, -15.308], [-5.691, -5.273, -15.319], [-4.316, -0.162, -15.096], [-7.964, -6.137, -14.63], [-0.399, -1.162, -14.528], [-3.714, -4.592, -13.728], [-5.099, -9.486, -13.605], [-2.625, -2.249, -13.425], [-3.498, -7.281, -13.274], [-6.592, -7.601, -13.124], [-5.933, -3.094, -13.104], [-0.066, -0.038, -11.276], [-3.14, -4.965, -11.26], [-3.056, 0.004, -11.26], [-3.054, -1.869, -11.234], [-6.152, -1.895, -11.18], [-6.252, -6.822, -11.139], [-3.158, -6.846, -11.138], [-6.198, -4.968, -11.101], [-7.782, -9.352, -10.436], [-1.581, -4.369, -10.341], [-1.522, -2.479, -10.32], [-4.657, -9.342, -10.31], [-4.6, -2.461, -10.31], [-4.638, -4.356, -10.282], [-7.821, -7.456, -10.292], [-4.683, -7.455, -10.269], [-4.663, 0.009, -8.548], [-7.778, -4.966, -8.507], [-1.542, -1.895, -8.533], [-4.636, -1.878, -8.53], [-1.552, -0.003, -8.505], [-7.781, -6.868, -8.516], [-4.651, -4.966, -8.483], [-4.676, -6.861, -8.5], [-6.221, -9.35, -7.646], [-3.102, -9.352, -7.641], [-6.217, -4.375, -7.632], [-3.103, -4.371, -7.614], [-6.199, -2.474, -7.626], [-3.094, -2.472, -7.614], [-6.226, -7.451, -7.608], [-3.117, -7.454, -7.606], [-3.104, -4.962, -5.815], [-3.107, -6.861, -5.831], [-6.214, -4.96, -5.822], [-6.215, -6.86, -5.832], [-3.103, -9.936, -5.826], [-6.21, -1.887, -5.841], [-6.215, -9.933, -5.828], [-3.104, -1.883, -5.834], [-4.659, -7.446, -4.931], [-4.659, -9.345, -4.931], [-7.765, -7.446, -4.931], [-7.765, -9.345, -4.931], [-1.553, -2.472, -4.931], [-1.553, -4.371, -4.931], [-4.659, -2.472, -4.931], [-4.659, -4.371, -4.931], [-1.553, -4.959, -3.138], [-7.765, -6.858, -3.138], [-4.659, -4.959, -3.138], [-4.659, -6.858, -3.138], [-7.765, -9.932, -3.138], [-4.659, -1.885, -3.138], [-4.659, -9.932, -3.138], [-1.553, -1.885, -3.138], [-3.106, -7.446, -2.242], [-3.106, -9.345, -2.242], [-6.212, -7.446, -2.242], [-6.212, -9.345, -2.242], [-6.212, -2.472, -2.242], [-6.212, -4.371, -2.242], [-3.106, -2.472, -2.242], [-3.106, -4.371, -2.242], [-6.212, -4.959, -0.448], [-6.212, -6.858, -0.448], [-3.106, -4.959, -0.448], [-3.106, -6.858, -0.448], [-6.212, -9.932, -0.448], [-3.106, -1.885, -0.448], [-3.106, -9.932, -0.448], [-6.212, -1.885, -0.448], [-7.765, -7.446, 0.448], [-7.765, -9.345, 0.448], [-4.659, -7.446, 0.448], [-4.659, -9.345, 0.448], [-4.659, -2.472, 0.448], [-4.659, -4.371, 0.448], [-1.553, -2.472, 0.448], [-1.553, -4.371, 0.448], [-4.659, -4.959, 2.242], [-4.659, -6.858, 2.242], [-1.553, -4.959, 2.242], [-7.765, -6.858, 2.242], [-4.659, -9.932, 2.242], [-1.553, -1.885, 2.242], [-7.765, -9.932, 2.242], [-4.659, -1.885, 2.242], [-6.212, -7.446, 3.138], [-6.212, -9.345, 3.138], [-3.106, -7.446, 3.138], [-3.106, -9.345, 3.138], [-3.106, -2.472, 3.138], [-3.106, -4.371, 3.138], [-6.212, -2.472, 3.138], [-6.212, -4.371, 3.138], [-3.106, -4.959, 4.931], [-3.106, -6.858, 4.931], [-6.212, -4.959, 4.931], [-6.212, -6.858, 4.931], [-3.106, -9.932, 4.931], [-6.212, -1.885, 4.931], [-6.212, -9.932, 4.931], [-3.106, -1.885, 4.931], [-4.661, -7.449, 5.818], [-4.659, -9.347, 5.843], [-7.762, -7.45, 5.819], [-7.765, -9.347, 5.838], [-1.547, -2.471, 5.824], [-1.547, -4.37, 5.828], [-4.664, -2.472, 5.824], [-4.666, -4.37, 5.828], [-7.747, -4.958, 7.605], [-4.678, -4.954, 7.607], [-4.655, 0.01, 7.623], [-1.551, 0.011, 7.63], [-4.662, -6.857, 7.625], [-7.761, -6.861, 7.628], [-1.536, -1.884, 7.637], [-4.67, -1.886, 7.638], [-3.105, -4.36, 8.438], [-3.111, -7.476, 8.472], [-3.101, -2.471, 8.478], [-6.214, -9.332, 8.536], [-3.097, -9.368, 8.545], [-6.205, -7.44, 8.512], [-6.216, -4.38, 8.569], [-6.209, -2.483, 8.552], [-3.103, -4.966, 10.169], [-3.109, -6.852, 10.271], [-3.09, -1.851, 10.27], [-3.111, 0.024, 10.328], [-6.192, -0.006, 10.348], [-6.215, -6.843, 10.371], [-6.227, -4.944, 10.407], [-6.211, -1.904, 10.444], [-7.79, -7.516, 11.049], [-4.652, -9.31, 11.139], [-4.593, -4.342, 11.131], [-1.643, -4.397, 11.176], [-4.574, -2.488, 11.205], [-4.638, -7.41, 11.24], [-7.759, -9.332, 11.251], [-1.617, -2.533, 11.227], [-3.268, -4.605, 12.958], [-4.53, -9.55, 13.278], [-2.907, -2.09, 13.402], [-4.245, -6.95, 13.566], [-4.708, -0.34, 13.555], [-6.178, -5.495, 14.157], [-6.931, -2.514, 14.571], [-8.348, -7.337, 14.759], [-2.501, -0.627, 15.456], [-4.026, -5.611, 15.695], [-3.761, -2.947, 15.714], [-5.274, -7.949, 15.814], [-7.457, -9.087, 16.311], [-5.917, -4.035, 16.387], [-1.913, -5.047, 17.043], [-0.333, -0.16, 16.962], [-3.138, -7.476, 17.269], [-1.596, -2.448, 17.2], [-4.969, -5.726, 18.107], [-3.396, -0.772, 18.042], [-7.144, -7.724, 18.598], [-5.588, -2.687, 18.62], [-2.728, -5.993, 19.424], [-1.188, -1.029, 19.436], [-3.986, -8.405, 19.595], [-2.44, -3.373, 19.615], [-6.196, -9.398, 20.301], [-4.642, -4.377, 20.293], [-6.84, -5.449, 20.905], [-5.299, -0.463, 21.068], [-8.12, -7.837, 21.086], [-6.529, -2.802, 21.145], [-3.766, -6.13, 21.919], [-2.135, -1.133, 22.003], [-5.917, -8.049, 22.56], [-4.309, -3.065, 22.577]]}, "structure_relaxed_in_r2scan": {"lattice_angstrom": [[-6.212, 0.0, 0.0], [-3.106, -9.947, 0.0], [-1.589, 1.361, 38.719]], "species": ["Ni", "Ni", "Sn", "Sn", "Ni", "Ni", "Ni", "Ni", "Sn", "Sn", "Sn", "Sn", "Al", "Al", "Al", "N", "N", "N", "N", "Al", "N", "N", "Al", "N", "Al", "N", "Al", "Al", "Al", "Al", "N", "N", "Al", "N", "Al", "N", "N", "N", "N", "N", "Al", "Al", "Al", "Al", "Al", "N", "Al", "N", "Al", "N", "Al", "N", "Al", "N", "Al", "N", "Al", "N", "Al", "N", "Al", "N", "Al", "N", "Al", "N", "Al", "N", "Al", "N", "Al", "N", "Al", "N", "Al", "N", "Al", "N", "Al", "N", "Al", "N", "Al", "N", "Al", "N", "Al", "N", "Al", "N", "Al", "N", "Al", "N", "Al", "N", "Al", "N", "Al", "N", "Al", "N", "Al", "N", "Al", "N", "Al", "N", "Al", "N", "Al", "N", "Al", "N", "Al", "N", "Al", "N", "Al", "N", "Al", "N", "Al", "N", "Al", "Al", "Al", "Al", "N", "N", "N", "N", "N", "Al", "Al", "N", "N", "Al", "N", "Al", "Al", "N", "N", "Al", "Al", "N", "Al", "N", "Al", "N", "N", "N", "Al", "Al", "N", "Al", "Sn", "Sn", "Ni", "Ni", "Sn", "Sn", "Sn", "Sn", "Ni", "Ni", "Sn", "Sn", "Ni", "Ni", "Sn", "Sn", "Ni", "Ni", "Sn", "Sn", "Sn", "Sn", "Ni", "Ni", "Sn", "Sn", "Ni", "Ni", "Sn", "Sn", "Ni", "Ni", "Sn", "Sn", "Sn", "Sn"], "cartesian_positions_angstrom": [[-6.158, -7.766, -15.59], [-4.55, -2.703, -15.222], [-5.618, -5.259, -15.3], [-4.263, -0.123, -15.089], [-7.902, -6.086, -14.584], [-0.333, -1.121, -14.472], [-3.618, -4.603, -13.728], [-5.055, -9.485, -13.58], [-2.612, -2.195, -13.433], [-3.458, -7.249, -13.28], [-6.54, -7.591, -13.112], [-5.996, -3.155, -13.105], [-0.066, -0.031, -11.289], [-3.139, -4.964, -11.268], [-3.049, 0.011, -11.278], [-3.057, -1.86, -11.231], [-6.158, -1.88, -11.171], [-6.247, -6.8, -11.126], [-3.153, -6.839, -11.116], [-6.211, -4.943, -11.118], [-7.778, -9.343, -10.431], [-1.588, -4.362, -10.323], [-1.526, -2.471, -10.328], [-4.656, -9.335, -10.302], [-4.605, -2.456, -10.326], [-4.642, -4.352, -10.28], [-7.818, -7.447, -10.295], [-4.68, -7.449, -10.273], [-4.662, 0.014, -8.568], [-7.781, -4.961, -8.518], [-1.545, -1.889, -8.526], [-4.637, -1.876, -8.529], [-1.552, 0.004, -8.518], [-7.778, -6.864, -8.507], [-4.651, -4.96, -8.498], [-4.674, -6.856, -8.491], [-6.222, -9.346, -7.643], [-3.1, -9.349, -7.639], [-6.218, -4.37, -7.629], [-3.105, -4.368, -7.609], [-6.199, -2.47, -7.634], [-3.096, -2.469, -7.621], [-6.224, -7.448, -7.611], [-3.117, -7.451, -7.611], [-3.105, -4.96, -5.821], [-3.107, -6.859, -5.825], [-6.214, -4.957, -5.829], [-6.215, -6.857, -5.825], [-3.102, -9.935, -5.834], [-6.21, -1.886, -5.836], [-6.216, -9.933, -5.835], [-3.104, -1.882, -5.83], [-4.659, -7.446, -4.931], [-4.659, -9.345, -4.931], [-7.765, -7.446, -4.931], [-7.765, -9.345, -4.931], [-1.553, -2.472, -4.931], [-1.553, -4.371, -4.931], [-4.659, -2.472, -4.931], [-4.659, -4.371, -4.931], [-1.553, -4.959, -3.138], [-7.765, -6.858, -3.138], [-4.659, -4.959, -3.138], [-4.659, -6.858, -3.138], [-7.765, -9.932, -3.138], [-4.659, -1.885, -3.138], [-4.659, -9.932, -3.138], [-1.553, -1.885, -3.138], [-3.106, -7.446, -2.242], [-3.106, -9.345, -2.242], [-6.212, -7.446, -2.242], [-6.212, -9.345, -2.242], [-6.212, -2.472, -2.242], [-6.212, -4.371, -2.242], [-3.106, -2.472, -2.242], [-3.106, -4.371, -2.242], [-6.212, -4.959, -0.448], [-6.212, -6.858, -0.448], [-3.106, -4.959, -0.448], [-3.106, -6.858, -0.448], [-6.212, -9.932, -0.448], [-3.106, -1.885, -0.448], [-3.106, -9.932, -0.448], [-6.212, -1.885, -0.448], [-7.765, -7.446, 0.448], [-7.765, -9.345, 0.448], [-4.659, -7.446, 0.448], [-4.659, -9.345, 0.448], [-4.659, -2.472, 0.448], [-4.659, -4.371, 0.448], [-1.553, -2.472, 0.448], [-1.553, -4.371, 0.448], [-4.659, -4.959, 2.242], [-4.659, -6.858, 2.242], [-1.553, -4.959, 2.242], [-7.765, -6.858, 2.242], [-4.659, -9.932, 2.242], [-1.553, -1.885, 2.242], [-7.765, -9.932, 2.242], [-4.659, -1.885, 2.242], [-6.212, -7.446, 3.138], [-6.212, -9.345, 3.138], [-3.106, -7.446, 3.138], [-3.106, -9.345, 3.138], [-3.106, -2.472, 3.138], [-3.106, -4.371, 3.138], [-6.212, -2.472, 3.138], [-6.212, -4.371, 3.138], [-3.106, -4.959, 4.931], [-3.106, -6.858, 4.931], [-6.212, -4.959, 4.931], [-6.212, -6.858, 4.931], [-3.106, -9.932, 4.931], [-6.212, -1.885, 4.931], [-6.212, -9.932, 4.931], [-3.106, -1.885, 4.931], [-4.662, -7.449, 5.825], [-4.658, -9.347, 5.838], [-7.762, -7.449, 5.826], [-7.765, -9.347, 5.834], [-1.546, -2.472, 5.831], [-1.547, -4.371, 5.824], [-4.665, -2.472, 5.832], [-4.666, -4.371, 5.826], [-7.75, -4.958, 7.613], [-4.68, -4.953, 7.616], [-4.657, 0.01, 7.63], [-1.553, 0.009, 7.637], [-4.668, -6.857, 7.622], [-7.763, -6.861, 7.623], [-1.535, -1.886, 7.632], [-4.674, -1.887, 7.634], [-3.107, -4.36, 8.44], [-3.115, -7.473, 8.484], [-3.103, -2.47, 8.487], [-6.215, -9.331, 8.529], [-3.101, -9.366, 8.54], [-6.211, -7.439, 8.528], [-6.219, -4.379, 8.566], [-6.212, -2.48, 8.577], [-3.108, -4.963, 10.184], [-3.118, -6.849, 10.261], [-3.091, -1.848, 10.251], [-3.118, 0.023, 10.335], [-6.193, -0.004, 10.359], [-6.224, -6.843, 10.363], [-6.232, -4.942, 10.418], [-6.212, -1.902, 10.443], [-7.803, -7.497, 11.078], [-4.654, -9.312, 11.14], [-4.598, -4.327, 11.131], [-1.649, -4.401, 11.188], [-4.562, -2.466, 11.232], [-4.642, -7.413, 11.24], [-7.762, -9.314, 11.24], [-1.632, -2.526, 11.263], [-3.329, -4.601, 12.976], [-4.573, -9.577, 13.274], [-2.906, -2.094, 13.38], [-4.288, -6.939, 13.549], [-4.715, -0.381, 13.592], [-6.22, -5.504, 14.182], [-6.923, -2.453, 14.53], [-8.358, -7.313, 14.676], [-2.53, -0.607, 15.466], [-4.032, -5.579, 15.67], [-3.738, -2.937, 15.698], [-5.259, -7.946, 15.794], [-7.46, -9.054, 16.272], [-5.91, -4.03, 16.335], [-1.905, -5.034, 17.047], [-0.328, -0.132, 16.948], [-3.105, -7.442, 17.2], [-1.56, -2.44, 17.131], [-4.981, -5.74, 18.081], [-3.4, -0.767, 18.012], [-7.132, -7.707, 18.568], [-5.578, -2.667, 18.587], [-2.738, -5.959, 19.413], [-1.19, -1.001, 19.396], [-3.956, -8.369, 19.572], [-2.41, -3.342, 19.61], [-6.163, -9.388, 20.28], [-4.617, -4.359, 20.244], [-6.817, -5.434, 20.879], [-5.282, -0.44, 21.046], [-8.081, -7.819, 21.036], [-6.478, -2.786, 21.103], [-3.745, -6.105, 21.908], [-2.079, -1.114, 21.993], [-5.881, -8.031, 22.533], [-4.255, -3.036, 22.522]]}}], "run_times": ["structure search with the learned potential PET-MAD, 2 runs (192 to 203 atoms): 550 to 875 s each on 16 vCPUs (Intel Xeon).", "r²SCAN relaxation in our DFT code, 2 runs (192 to 203 atoms): 464 to 667 s each on 16 vCPUs (Intel Xeon).", "r²SCAN single point in our DFT code (203 atoms): 2,367 s on 16 vCPUs (Intel Xeon).", "r²SCAN single point in our DFT code (192 atoms): 225 s on 16 vCPUs (Intel Xeon)."]}